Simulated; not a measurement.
{"material": "Ca(001) on Ti-ended Ti₃AlC₂(0001) (312 MAX structure)", "family": "metal films on conducting carbides and nitrides", "design": {"metal": "Ca(001)", "substrate": "Ti3AlC2(0001):Ti"}, "interface": "Ca(001) on Ti-ended Ti₃AlC₂(0001) (312 MAX structure)", "metal_structure": "fcc", "model": "A clean film on a clean face, at 0 K. It is strained to a common cell with at least six of its atoms to a layer, and never to a smaller one or a multiple of that, even where the two lattices match, so it usually meets the face at many different sites. The work of adhesion is the work to part them, or twice the metal's surface energy if that is less. The contact angle follows from it by the Young–Dupré equation.", "method": "r²SCAN+rVV10 with PAW at 450 eV, in the DFT code. The learned potential PET-MAD searched for the face's reconstruction and the film's placing, and DFT relaxed the lowest that it found, with the ceramic's lower half held and the film's outer layers rigid. There is no dipole correction. Each material's crystal and surface energy, and an insulator's band edges, were calculated once beforehand, and aren't among this design's timed runs.", "check_against_measurements": {"summary": "The work of adhesion was compared with published wetting, mostly read at second hand (Samsonov 1980, Xiao 1996, Nicholas 1998, Frage 2002, and others). Nearly all is of liquid drops, whose works were divided by 0.78, the median ratio of the liquids' measured tensions to the calculated surface energies. Only six pairs on these crystals were scored, too few for a verdict. Changes between Ag, Cu, Co and Ni on TiN were 0.89 J/m² off, against 1.68 for predicting none. The one change of substrate was 2.7 J/m² off, against a single doubtful angle for Co on ZrN, so the least change is supported only for a change of metal. On TiN and TiC, Ag, Cu, Co and Sn came out 0.5 to 1.2 J/m² too high. Pairs that reacted in the laboratory or were disputed were left out, though some are allowed here, such as Co on TiC. The angle was not scored, and the height is unchecked. Those six are all on the rock salt structure. Two that were found later, Cu on Mo₂C and Ag on Ti₂SnC, were missed by 0.1 and 0.2 J/m². The second was calculated to wet fully, so its value is just twice silver's surface energy. The other structures are unchecked, as are films of Sb, Bi and compounds.", "properties": {"work of adhesion": {"bar": "missed, with an error in a change of 1.30 J/m² where at most 0.45 was allowed, on 4 independent changes where 8 were needed", "least_change_taken_as_resolved": "1.5 J/m²"}}}, "warnings": ["This face's ending names its highest atoms, or an ionic crystal's highest cation, which needn't make up its whole outer plane."], "work_of_adhesion_J_per_m2": 1.1, "work_to_part_J_per_m2": 1.99, "work_to_part_before_sides_relax_J_per_m2": 2.02, "work_to_part_by_PET_MAD_J_per_m2": 1.84, "given_back_as_sides_relax_J_per_m2": {"film": 0.03, "ceramic": 0.01}, "contact_angle_degrees": 0, "metal_surface_energy_J_per_m2": 0.55, "ceramic_surface_energy_mean_of_both_faces_J_per_m2": 2.29, "first_layer_above_highest_ceramic_atom_angstrom": 2.92, "first_layer_to_nearest_ceramic_atom": {"Ca–Ti": {"least_angstrom": 3.19, "mean_angstrom": 3.25, "film_atoms": 6, "film_atoms_near_the_least": 6, "near_means_within_angstrom": 0.35}, "Ca–C": {"least_angstrom": 4.01, "mean_angstrom": 4.09, "film_atoms": 6, "film_atoms_near_the_least": 6, "near_means_within_angstrom": 0.35}, "Ca–Al": {"least_angstrom": 9.94, "mean_angstrom": 9.98, "film_atoms": 6, "film_atoms_near_the_least": 6, "near_means_within_angstrom": 0.35}}, "in_the_top_angstrom_of_a_cell_of_the_bare_face": "1 Ti", "area_angstrom2": 89.4, "film_principal_strains": [0.0394, -0.0683], "angle_as_laid_between_film_shortest_in_plane_bond_and_face_shortest_repeat_degrees": 13.9, "k_mesh": [3, 3, 1], "crystals": ["Ti₃AlC₂ is indexed in P63/mmc, with a = 3.064 Å, c = 18.600 Å, as DFT relaxed it. It started from the Materials Project's entry mp-3747, which PET-MAD relaxed first."], "structure_relaxed_by_PET_MAD": {"cell_angstrom": [[7.66, -2.653, 0.0], [3.064, 10.614, 0.0], [0.0, 0.0, 38.853]], "elements": ["Ti", "Ti", "Ti", "Ti", "Ti", "Ti", "Ti", "Ti", "Ti", "Ti", "Ti", "C", "C", "C", "C", "C", "C", "C", "C", "C", "C", "C", "Ti", "Ti", "Ti", "Ti", "Ti", "Ti", "Ti", "Ti", "Ti", "Ti", "Ti", "C", "C", "C", "C", "C", "C", "C", "C", "C", "C", "C", "Ti", "Ti", "Ti", "Ti", "Ti", "Ti", "Ti", "Ti", "Ti", "Ti", "Ti", "Al", "Al", "Al", "Al", "Al", "Al", "Al", "Al", "Al", "Al", "Al", "Ti", "Ti", "Ti", "Ti", "Ti", "Ti", "Ti", "Ti", "Ti", "Ti", "Ti", "C", "C", "C", "C", "C", "C", "C", "C", "C", "C", "C", "Ti", "Ti", "Ti", "Ti", "Ti", "Ti", "Ti", "Ti", "Ti", "Ti", "Ti", "C", "C", "C", "C", "C", "C", "C", "C", "C", "C", "C", "Ti", "Ti", "Ti", "Ti", "Ti", "Ti", "Ti", "Ti", "Ti", "Ti", "Ti", "Al", "Al", "Al", "Al", "Al", "Al", "Al", "Al", "Al", "Al", "Al", "Ca", "Ca", "Ca", "Ca", "Ca", "Ca", "Ca", "Ca", "Ca", "Ca", "Ca", "Ca", "Ca", "Ca", "Ca", "Ca", "Ca", "Ca", "Ca", "Ca", "Ca", "Ca", "Ca", "Ca"], "positions_angstrom": [[9.204, 3.561, 21.796], [4.583, 6.169, 21.796], [7.653, 0.875, 21.793], [3.027, 3.523, 21.785], [6.14, 3.534, 21.817], [6.095, -1.796, 21.765], [1.518, 0.892, 21.811], [4.617, 0.902, 21.8], [7.643, 6.193, 21.822], [3.09, 8.86, 21.792], [6.128, 8.868, 21.792], [3.073, 7.078, 20.742], [6.118, 7.076, 20.746], [1.518, 4.426, 20.736], [4.592, 4.41, 20.744], [7.659, 4.426, 20.752], [7.65, -0.89, 20.733], [3.056, 1.762, 20.741], [6.139, 1.777, 20.736], [9.182, 7.059, 20.732], [4.606, 9.742, 20.733], [4.588, -0.879, 20.729], [4.598, 7.958, 19.424], [7.652, 7.95, 19.422], [3.063, 5.299, 19.428], [6.125, 5.307, 19.433], [9.19, 5.308, 19.431], [1.527, 2.651, 19.422], [4.592, 2.656, 19.433], [7.662, 2.659, 19.426], [-0.005, 0.001, 19.424], [3.066, 0.009, 19.424], [6.126, -0.002, 19.422], [9.19, 3.536, 18.133], [4.594, 6.189, 18.135], [7.657, 0.884, 18.131], [3.06, 3.535, 18.133], [6.125, 3.538, 18.136], [6.123, -1.772, 18.131], [1.528, 0.884, 18.13], [4.593, 0.884, 18.13], [7.656, 6.187, 18.134], [3.061, 8.842, 18.133], [6.125, 8.843, 18.13], [3.06, 7.073, 17.06], [6.123, 7.072, 17.056], [1.528, 4.421, 17.056], [4.592, 4.42, 17.059], [7.656, 4.421, 17.059], [7.654, -0.886, 17.055], [3.06, 1.768, 17.055], [6.124, 1.769, 17.06], [9.187, 7.072, 17.057], [4.592, 9.727, 17.058], [4.591, -0.887, 17.056], [4.592, 7.961, 14.766], [7.656, 7.96, 14.766], [3.061, 5.308, 14.767], [6.125, 5.307, 14.767], [9.188, 5.307, 14.767], [1.529, 2.655, 14.766], [4.593, 2.655, 14.766], [7.656, 2.655, 14.767], [-0.003, -0.0, 14.766], [3.06, 0.001, 14.766], [6.124, 0.002, 14.766], [3.064, 7.076, 12.473], [6.128, 7.076, 12.473], [1.532, 4.422, 12.473], [4.596, 4.422, 12.473], [7.66, 4.422, 12.473], [7.66, -0.884, 12.473], [3.064, 1.769, 12.473], [6.128, 1.769, 12.473], [9.192, 7.076, 12.473], [4.596, 9.729, 12.473], [4.596, -0.884, 12.473], [9.192, 3.538, 11.401], [4.596, 6.191, 11.401], [7.66, 0.884, 11.401], [3.064, 3.538, 11.401], [6.128, 3.538, 11.401], [6.128, -1.769, 11.401], [1.532, 0.884, 11.401], [4.596, 0.884, 11.401], [7.66, 6.191, 11.401], [3.064, 8.845, 11.401], [6.128, 8.845, 11.401], [4.596, 7.96, 10.104], [7.66, 7.96, 10.104], [3.064, 5.307, 10.104], [6.128, 5.307, 10.104], [9.192, 5.307, 10.104], [1.532, 2.653, 10.104], [4.596, 2.653, 10.104], [7.66, 2.653, 10.104], [7.66, -2.653, 10.104], [3.064, -0.0, 10.104], [6.128, 0.0, 10.104], [3.064, 7.076, 8.824], [6.128, 7.076, 8.824], [1.532, 4.422, 8.824], [4.596, 4.422, 8.824], [7.66, 4.422, 8.824], [7.66, -0.884, 8.824], [3.064, 1.769, 8.824], [6.128, 1.769, 8.824], [9.192, 7.076, 8.824], [4.596, 9.729, 8.824], [4.596, -0.884, 8.824], [9.192, 3.538, 7.735], [4.596, 6.191, 7.735], [7.66, 0.884, 7.735], [3.064, 3.538, 7.735], [6.128, 3.538, 7.735], [6.128, -1.769, 7.735], [1.532, 0.884, 7.735], [4.596, 0.884, 7.735], [7.66, 6.191, 7.735], [3.064, 8.845, 7.735], [6.128, 8.845, 7.735], [4.596, 7.96, 5.5], [7.66, 7.96, 5.5], [3.064, 5.307, 5.5], [6.128, 5.307, 5.5], [9.192, 5.307, 5.5], [1.532, 2.653, 5.5], [4.596, 2.653, 5.5], [7.66, 2.653, 5.5], [10.723, 7.96, 5.5], [3.064, -0.0, 5.5], [6.128, -0.0, 5.5], [10.188, 9.582, 24.713], [9.362, 5.959, 24.745], [11.183, 13.104, 24.716], [13.954, 8.267, 24.712], [13.267, 4.687, 24.725], [15.094, 11.84, 24.726], [12.621, 10.697, 27.708], [11.688, 7.135, 27.735], [10.676, 3.595, 27.719], [8.788, 12.023, 27.715], [7.859, 8.466, 27.734], [6.852, 4.921, 27.722], [10.259, 9.573, 30.579], [9.238, 6.035, 30.579], [11.28, 13.111, 30.579], [14.089, 8.246, 30.579], [13.067, 4.708, 30.579], [15.11, 11.784, 30.579], [12.684, 10.678, 33.353], [11.663, 7.14, 33.353], [10.642, 3.602, 33.353], [8.854, 12.005, 33.353], [7.833, 8.467, 33.353], [6.812, 4.929, 33.353]]}, "structure_relaxed_by_DFT": {"cell_angstrom": [[7.66, -2.653, 0.0], [3.064, 10.614, 0.0], [0.0, 0.0, 38.853]], "elements": ["Ti", "Ti", "Ti", "Ti", "Ti", "Ti", "Ti", "Ti", "Ti", "Ti", "Ti", "C", "C", "C", "C", "C", "C", "C", "C", "C", "C", "C", "Ti", "Ti", "Ti", "Ti", "Ti", "Ti", "Ti", "Ti", "Ti", "Ti", "Ti", "C", "C", "C", "C", "C", "C", "C", "C", "C", "C", "C", "Ti", "Ti", "Ti", "Ti", "Ti", "Ti", "Ti", "Ti", "Ti", "Ti", "Ti", "Al", "Al", "Al", "Al", "Al", "Al", "Al", "Al", "Al", "Al", "Al", "Ti", "Ti", "Ti", "Ti", "Ti", "Ti", "Ti", "Ti", "Ti", "Ti", "Ti", "C", "C", "C", "C", "C", "C", "C", "C", "C", "C", "C", "Ti", "Ti", "Ti", "Ti", "Ti", "Ti", "Ti", "Ti", "Ti", "Ti", "Ti", "C", "C", "C", "C", "C", "C", "C", "C", "C", "C", "C", "Ti", "Ti", "Ti", "Ti", "Ti", "Ti", "Ti", "Ti", "Ti", "Ti", "Ti", "Al", "Al", "Al", "Al", "Al", "Al", "Al", "Al", "Al", "Al", "Al", "Ca", "Ca", "Ca", "Ca", "Ca", "Ca", "Ca", "Ca", "Ca", "Ca", "Ca", "Ca", "Ca", "Ca", "Ca", "Ca", "Ca", "Ca", "Ca", "Ca", "Ca", "Ca", "Ca", "Ca"], "positions_angstrom": [[9.2, 3.551, 21.754], [4.58, 6.182, 21.753], [7.652, 0.884, 21.751], [3.047, 3.525, 21.753], [6.137, 3.535, 21.772], [6.109, -1.786, 21.745], [1.529, 0.88, 21.769], [4.606, 0.893, 21.765], [7.656, 6.181, 21.774], [3.078, 8.85, 21.758], [6.128, 8.859, 21.752], [3.065, 7.078, 20.71], [6.125, 7.072, 20.725], [1.529, 4.422, 20.714], [4.592, 4.414, 20.721], [7.658, 4.423, 20.717], [7.655, -0.891, 20.72], [3.061, 1.764, 20.715], [6.126, 1.771, 20.714], [9.188, 7.067, 20.714], [4.595, 9.733, 20.711], [4.594, -0.881, 20.71], [4.597, 7.958, 19.397], [7.655, 7.953, 19.401], [3.062, 5.302, 19.398], [6.125, 5.304, 19.405], [9.189, 5.308, 19.398], [1.528, 2.649, 19.401], [4.593, 2.653, 19.401], [7.659, 2.654, 19.398], [-0.003, -0.002, 19.398], [3.063, 0.002, 19.397], [6.125, -0.002, 19.397], [9.19, 3.536, 18.121], [4.594, 6.189, 18.121], [7.657, 0.883, 18.121], [3.061, 3.536, 18.12], [6.125, 3.536, 18.124], [6.125, -1.771, 18.12], [1.529, 0.882, 18.12], [4.594, 0.883, 18.121], [7.657, 6.189, 18.121], [3.062, 8.843, 18.121], [6.126, 8.843, 18.12], [3.063, 7.074, 17.042], [6.125, 7.072, 17.043], [1.53, 4.419, 17.042], [4.594, 4.42, 17.043], [7.658, 4.421, 17.043], [7.657, -0.887, 17.042], [3.062, 1.768, 17.042], [6.126, 1.768, 17.043], [9.19, 7.074, 17.042], [4.595, 9.728, 17.042], [4.594, -0.887, 17.042], [4.597, 7.959, 14.76], [7.66, 7.958, 14.76], [3.065, 5.305, 14.76], [6.128, 5.305, 14.76], [9.192, 5.305, 14.76], [1.532, 2.652, 14.76], [4.597, 2.652, 14.76], [7.66, 2.652, 14.76], [0.0, -0.002, 14.76], [3.064, -0.001, 14.76], [6.128, -0.001, 14.76], [3.064, 7.076, 12.473], [6.128, 7.076, 12.473], [1.532, 4.422, 12.473], [4.596, 4.422, 12.473], [7.66, 4.422, 12.473], [7.66, -0.884, 12.473], [3.064, 1.769, 12.473], [6.128, 1.769, 12.473], [9.192, 7.076, 12.473], [4.596, 9.729, 12.473], [4.596, -0.884, 12.473], [9.192, 3.538, 11.401], [4.596, 6.191, 11.401], [7.66, 0.884, 11.401], [3.064, 3.538, 11.401], [6.128, 3.538, 11.401], [6.128, -1.769, 11.401], [1.532, 0.884, 11.401], [4.596, 0.884, 11.401], [7.66, 6.191, 11.401], [3.064, 8.845, 11.401], [6.128, 8.845, 11.401], [4.596, 7.96, 10.104], [7.66, 7.96, 10.104], [3.064, 5.307, 10.104], [6.128, 5.307, 10.104], [9.192, 5.307, 10.104], [1.532, 2.653, 10.104], [4.596, 2.653, 10.104], [7.66, 2.653, 10.104], [7.66, -2.653, 10.104], [3.064, 0.0, 10.104], [6.128, 0.0, 10.104], [3.064, 7.076, 8.824], [6.128, 7.076, 8.824], [1.532, 4.422, 8.824], [4.596, 4.422, 8.824], [7.66, 4.422, 8.824], [7.66, -0.884, 8.824], [3.064, 1.769, 8.824], [6.128, 1.769, 8.824], [9.192, 7.076, 8.824], [4.596, 9.729, 8.824], [4.596, -0.884, 8.824], [9.192, 3.538, 7.735], [4.596, 6.191, 7.735], [7.66, 0.884, 7.735], [3.064, 3.538, 7.735], [6.128, 3.538, 7.735], [6.128, -1.769, 7.735], [1.532, 0.884, 7.735], [4.596, 0.884, 7.735], [7.66, 6.191, 7.735], [3.064, 8.845, 7.735], [6.128, 8.845, 7.735], [4.596, 7.96, 5.5], [7.66, 7.96, 5.5], [3.064, 5.307, 5.5], [6.128, 5.307, 5.5], [9.192, 5.307, 5.5], [1.532, 2.653, 5.5], [4.596, 2.653, 5.5], [7.66, 2.653, 5.5], [10.723, 7.96, 5.5], [3.064, -0.0, 5.5], [6.128, -0.0, 5.5], [10.145, 9.6, 24.688], [9.387, 6.005, 24.693], [11.259, 13.117, 24.691], [13.983, 8.299, 24.691], [13.233, 4.677, 24.686], [15.094, 11.819, 24.687], [12.633, 10.695, 27.657], [11.679, 7.139, 27.676], [10.691, 3.591, 27.657], [8.804, 12.024, 27.658], [7.848, 8.465, 27.676], [6.859, 4.918, 27.658], [10.262, 9.571, 30.492], [9.24, 6.033, 30.492], [11.283, 13.109, 30.492], [14.091, 8.244, 30.492], [13.07, 4.706, 30.492], [15.113, 11.782, 30.492], [12.687, 10.677, 33.266], [11.666, 7.139, 33.266], [10.644, 3.601, 33.266], [8.857, 12.003, 33.266], [7.836, 8.465, 33.266], [6.815, 4.928, 33.266]]}, "work_of_adhesion_is_capped": "The calculated work to part is larger than the metal's own work of cohesion, so the work of adhesion is the latter. The work to part is the interface's, and a margin of under about 0.1 J/m² doesn't settle which would break first.", "run_times": ["search of a film's placings with PET-MAD (156 atoms): 80 s on 16 vCPUs (AMD EPYC).", "r²SCAN+rVV10 relaxation of a slab, 5 runs (24 to 156 atoms): 41 to 644 s each on 16 vCPUs (AMD EPYC, Intel Xeon)."]}